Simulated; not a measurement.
{"formula": "(H3O)Al(H5O2)F5·2H2O", "space_group": "Pc", "property": "surface energy and band edges", "of": {"face": "(1 0 0)", "terminations": ["half a plane of F, with H at 1.07 Å beneath it as cut", "half a plane of F, with H2OF at 0.25 Å beneath it as cut"]}, "method": {"name": "r²SCAN+rVV10 on a slab", "program": "dft"}, "notes": ["The cut leaves half of one plane on each side, and a face that ends in a whole plane can have very different values.", "The slab's two sides differ, so its energy and stress are their means, and any pair of numbers is in the order of the terminations.", "The slab is bare and stoichiometric. A learned potential (PET-OMat) chose its cut.", "The remaining notes are on the crystal's structure and ground state.", "The gap in r²SCAN+rVV10 is typically 20 to 30% too narrow, by our tests."], "caution": "Some of these results are doubtful; see the notes after them.", "structure": {"cell": {"a": 7.798, "b": 3.635, "c": 13.51, "beta": 108.46}, "sites": [["Al", "2a", -0.0009, 0.017, 0.0008], ["O", "2a", 0.1544, 0.3878, 0.7855], ["O", "2a", 0.4704, 0.3087, 0.1751], ["O", "2a", 0.5001, 0.3542, 0.4966], ["O", "2a", 0.5375, 0.3173, 0.8339], ["O", "2a", 0.8506, 0.3864, 0.216], ["H", "2a", 0.1671, 0.2188, 0.7307], ["H", "2a", 0.1678, 0.2412, 0.8497], ["H", "2a", 0.3463, 0.2109, 0.1543], ["H", "2a", 0.3911, 0.2003, 0.4792], ["H", "2a", 0.4849, 0.4365, 0.1142], ["H", "2a", 0.5065, 0.4831, 0.7632], ["H", "2a", 0.5217, 0.4548, 0.8956], ["H", "2a", 0.606, 0.1915, 0.519], ["H", "2a", 0.6623, 0.2133, 0.8515], ["H", "2a", 0.8336, 0.2431, 0.1509], ["H", "2a", 0.8326, 0.2178, 0.2692], ["H", "2a", 1.003, 0.4964, 0.251], ["F", "2a", 0.1501, 0.0231, 0.1316], ["F", "2a", 0.1887, 0.0199, 0.952], ["F", "2a", 0.8067, 0.0243, 0.0477], ["F", "2a", 0.8437, 0.0244, 0.8693], ["F", "2a", 0.9975, 0.4809, 0.4997]], "relaxed_in": "r²SCAN+rVV10", "starting_structure": "a calculated one from the Materials Project", "slab": {"atoms": 138, "thickness_A": 22.2, "surface_cell": {"a": 3.64, "b": 13.51, "gamma": 90.0}}}, "values": {"mean_surface_energy_J_per_m2": null, "ionisation_energy_eV": null, "electron_affinity_eV": null}, "ground_state": {"method": "r²SCAN+rVV10", "program": "dft", "energy_above_hull_meV_per_atom": 0, "magnetic_order": "none"}, "notes_on_the_results": {"notes": ["As cut, the slab has an electric field inside, from a polar cut or from charge that passes between its sides, and it wasn't relaxed. Another termination of this face needn't have one. Such a field tilts a slab's levels, and makes its energy depend on its thickness. So its figures are unreliable, and none is given as a value.", "The cut breaks 2.0 Al–F (1.80 Å) bonds per nm², besides 6.1 H–F (1.52 to 1.56 Å) contacts and 2.0 H···F (1.68 Å) hydrogen bonds, for the two new faces together."], "on_the_method": {"known_error": "None applies, since it gives no value."}}, "run_times": {"this_property": ["The learned potential PET-OMat, first guess at the structure, which DFT may not use (46 atoms): 18 s on 4 vCPUs (AMD EPYC).", "The learned potential PET-OMat, screening and relaxations of candidate slabs, 7 runs: from 18 s (at most 128 atoms) to 25 min (at most 200 atoms, 8 faces) on 16 vCPUs, summing to 65 min.", "r²SCAN+rVV10 single point, 29 runs: from 10 s (46 atoms, 36 k-points) to 15 min (276 atoms, 28 k-points, cell with vacuum) on 16 vCPUs, summing to 68 min.", "r²SCAN+rVV10 relaxation in a fixed cell, 6 runs (cell with vacuum): from 75 s (92 atoms, 5 k-points, 21 steps) to 3.7 min (230 atoms, 6 k-points, 10 steps) on 16 vCPUs (Intel Xeon), summing to 13 min.", "r²SCAN+rVV10 single point with band energies, 4 runs: from 8 s (46 atoms, 18 k-points, bands at 1 k-point) to 5.3 min (230 atoms, 6 k-points, bands at 17 k-points, cell with vacuum) on 16 vCPUs (Intel Xeon), summing to 11 min.", "HSE06 single point with band energies (46 atoms, 18 k-points, bands at 1 k-point): 45 s on 16 vCPUs (Intel Xeon).", "HSE06 single point, 3 runs (cell with vacuum): from 74 s (138 atoms, 2 k-points) to 95 s (92 atoms, 4 k-points) on 16 vCPUs (Intel Xeon), summing to 4.3 min.", "Together these used 43 vCPU-hours.", "These runs were for 9 cuts of its faces together."]}}